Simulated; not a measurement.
{"formula": "SrCr2O4", "space_group": "Pmmn", "property": "band gap", "method": {"name": "HSE06, without phonons or spin–orbit coupling", "program": "dft", "known_error": "In our tests on 44 magnetic insulators of 3d metals, HSE06 missed the measured gap, mostly an edge of absorption, by 0.7 eV on average, and was usually too wide."}, "notes": ["HSE06's band edges were sought on its k-mesh, at points where the ground state's bands lie at or near their edges, and where its own levels pointed to a narrower gap. So a place that symmetry doesn't fix is usually taken from those bands, and is only rough.", "Excitations within a partly filled d shell can absorb light far below this gap.", "Coordinates of k are in the reciprocal axes of the conventional cell.", "The remaining notes are on the crystal's structure and ground state.", "r²SCAN+U can choose the wrong magnetic order, or give one to a crystal that really has none."], "caution": "The crystal's structure or ground state is in some doubt; see the notes after the results.", "values": {"band_gap_eV": 4.56, "gap_type": "indirect", "valence_top_at": "zone-boundary point k = (0.5, 0, 0)", "conduction_bottom_at": "Γ", "least_direct_gap_eV": 4.73, "least_direct_gap_at": "near k = (0.5, 0, 0.18)", "sizes_of_the_largest_moments_within_atomic_spheres_μB": {"Cr": 2.44}}, "structure": {"origin_choice": 2, "cell": {"a": 5.88, "b": 11.648, "c": 5.133}, "sites": [["Sr", "2a", 0.25, 0.25, 0.1387], ["Sr", "2b", 0.25, 0.75, 0.4557], ["Cr", "4c", 0, 0, 0], ["Cr", "4e", 0.25, 0.0068, 0.5036], ["O", "4e", 0.25, 0.0915, 0.8346], ["O", "4e", 0.25, 0.5849, 0.1731], ["O", "8g", 0.003, 0.594, 0.6662]], "relaxed_in": "r²SCAN+U (U = 1 eV on Cr)", "starting_structure": "a measured one from the Crystallography Open Database"}, "ground_state": {"method": "r²SCAN+U", "program": "dft", "energy_above_hull_meV_per_atom": 0, "band_gap_eV": 3.2, "magnetic_order": "antiferromagnetic"}, "notes_on_the_results": {"notes": ["The remaining notes are on the crystal's structure and ground state.", "In its magnetic order, a distortion shifts atoms by up to 0.04 Å, which is averaged out in the structure that is given."]}, "run_times": {"this_property": ["HSE06 single point with band energies (28 atoms, 18 k-points, bands at 5 k-points, spin-polarised): 2.0 min on 16 vCPUs (Intel Xeon)."]}}